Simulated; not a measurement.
{"formula": "EuTi(PO4)2", "space_group": "C2", "property": "magnetic ground state among collinear orders", "method": {"name": "r²SCAN", "program": "dft", "known_error": "On compounds whose moments are Eu's in our tests, it told rightly whether a magnet has a net moment or is an antiferromagnet in 40 of 65, gave a net moment to 25 of the 51 antiferromagnets, and gave moments to all 6 that have no magnetic order. Its competing phases and elements may have used any of our builds. Put on one zero, their energies agreed within 0.13 meV per atom in nine of ten, but about one magnetic run in fifty ended in another state."}, "notes": ["The moments are spins alone, and a site's is that within a sphere whose radius is about 0.4 of its atom's shortest bond.", "The polarisation is averaged over about 0.1 eV.", "r²SCAN can make the volume of a compound of divalent Eu 5% too small.", "r²SCAN can choose the wrong magnetic order in a metal."], "caution": "Some of these results are doubtful; see the notes after them.", "values": {"magnetic_order": "ferromagnetic", "kind_of_order_is_decided_in_this_method": false, "net_moment_μB_per_formula_unit": 7.0, "magnetisation_T": 0.54, "site_moments_μB": {"Eu": 6.54, "Ti": 0.23}, "spin_polarisation_at_fermi_level_percent": 100, "whole_band_gap_of_the_insulating_spin_eV": 3.81, "list_of_orders": [{"order": "parallel spins", "energy_meV_per_magnetic_atom": 0}, {"order": "spins opposed in all of the Eu–Eu pairs at 4.79 Å and none at 7.22 Å", "energy_meV_per_magnetic_atom": 1.2}, {"order": "spins opposed in half of the Eu–Eu pairs at 4.79 Å and none at 7.22 Å", "energy_meV_per_magnetic_atom": 10.2}, {"order": "spins opposed in half of the Eu–Eu pairs at 4.79 Å and half at 7.22 Å", "energy_meV_per_magnetic_atom": 13.6}]}, "structure": {"cell": {"a": 8.033, "b": 5.238, "c": 7.216, "beta": 93.28}, "sites": [["Eu", "2a", 0, 0, 0], ["Ti", "2b", 0, 0.9664, 0.5], ["P", "4c", 0.1342, 0.4634, 0.277], ["O", "4c", 0.0164, 0.2325, 0.3042], ["O", "4c", 0.0347, 0.7155, 0.2913], ["O", "4c", 0.2002, 0.436, 0.0854], ["O", "4c", 0.2319, 0.9586, 0.5636]], "relaxed_in": "r²SCAN", "starting_structure": "a calculated one from the Open Quantum Materials Database"}, "ground_state": {"method": "r²SCAN", "program": "dft", "energy_above_hull_meV_per_atom": 6}, "notes_on_the_results": {"notes": ["By their coarse meshes of k-points, the list's energies can be several meV off.", "The crystal lies 6 meV per atom above another structure of this formula, one built by analogy with a form of SrTiP₂O₈, in space group C2/c.", "The magnetic order is undecided, since the lowest states are too close to rank with confidence. One of them has opposed spins and no net moment, and the values are for another.", "This is the lowest state found from seven collinear starts. The list's distances and energies, per Eu, are from rougher runs with fewer k-points, on the structure relaxed from parallel spins. With the full k-points, and relaxed only where that promised a gain, the best other state lies 1.3 meV per Eu higher. The list leaves out further states, from +15.2 up.", "It is a half-metal, with its gap in the minority spin. r²SCAN puts europium's filled 4f states too high, which often closes a gap, and then makes its magnetic order and spin polarisation unreliable. In that functional the crystal's electrons nearly fill whole bands, so the real one may well be a semiconductor."]}}